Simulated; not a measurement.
{"fragment": "CF2C(O)CHC(CF)O", "formula": "C5HO2F3", "face": "η₂-CuAl(001)", "about": "Part of a network of reactions for the thermal atomic layer deposition of CuAl on itself. The slab was cut from the crystal at rev-vdW-DF2's lattice (a = 12.064, b = 4.085, c = 6.914 Å), and is 11.3 Å thick, with its lowest 70% of atoms held and Al and Cu outermost. That cell is monoclinic, with β = 124.9°. In rev-vdW-DF2 it had the lowest surface energy of 43 endings of 6 low-index faces that aren't polar, each in its smallest cell, at chemical potentials midway between those of the film's equilibria with its two neighbouring solids. In rev-vdW-DF2's tests of this slab with Cl, CO and an adatom, a finer k-mesh than the energies' moved an energy of adsorption by up to 0.02 eV (1.6%), a wider cell (where the site was the same) by 0.01 eV (1.1%), and more held layers by 0.05 eV (3.6%), where the percentages are of those energies' mean size. The film is taken to be this form of the crystal, though it may grow in another, or be amorphous.", "method": "Plane-wave PAW DFT. rev-vdW-DF2 made the structures and vibrations, from starts that learned potentials proposed, and r²SCAN+rVV10, optB88-vdW and RPBE are single points on those structures. optB88-vdW is close kin to rev-vdW-DF2, so their agreement shows little, and RPBE has no dispersion, so it binds large fragments too weakly. A star marks what is adsorbed. Each fragment is alone in its cell on a clean face, where a film that grows is crowded and rough. Energies are electronic, with no zero-point energy unless they say so. The slab is Al72Cu66, with its lowest 96 atoms held, in a cell of 1.48 nm² by 27.5 Å, with a dipole correction. Its k-mesh is 2×2 shifted for structures and 3×3 shifted for energies, which are extrapolated from a Gaussian smearing of 0.2 eV. Each energy had a search for lower electronic states. rev-vdW-DF2's also tested for a magnet, and the other methods have spin only where it found one. Free molecules and solids were relaxed in rev-vdW-DF2 too, in cells and meshes of their own, and each method has one cutoff for them and the slab. Atoms count as bonded within 1.22 times the sum of their covalent radii plus 0.1 Å, and hollows of different stacking aren't told apart. Wavenumbers are with the slab held still, so by the reduced mass the stretch of a bond to one of its atoms is too low, by up to about half where that atom is much the lighter.", "search": "The learned potential PET-MAD relaxed 112 starts, which were made by docking it at random sites. It then tried 96 changes to the lowest. Another learned potential relaxed 144 more starts. DFT relaxed 4 of the proposed structures.", "known_errors": ["Against 9 binding energies of H, O and small molecules on Ru, Rh and Ir, derived from measurements, the mean absolute error was 0.33 eV (29% of the mean size) in rev-vdW-DF2, 0.49 (43%) in r²SCAN+rVV10, 0.33 (29%) in optB88-vdW and 0.29 (25%) in RPBE. In rev-vdW-DF2, all of them were too strong. RPBE's error is mostly that of NH₃ and two alkanes, which it binds too weakly or not at all. In rev-vdW-DF2, 7 differences between them of over 0.2 eV (0.61 on average) were 25% off, and 100% had the right sign. So rev-vdW-DF2 missed our pass mark (0.2 eV and 25%, with differences under 50% off and 85% right in sign). Trends between faces are barely tested. No measured case had a halogen, a precursor or a large ligand, or was on Mo or a compound.", "A random 75 early fragments were searched again, about three times as hard and from another seed. In rev-vdW-DF2 that found a state over 0.1 eV lower (3% of a mean formation energy) in 6 of them, by at most 0.8 eV. The larger ones among them had had about 50 to 65 starts on PET-MAD, where later ones have 112."], "first_starts_that_became_something_else_on_PET-MAD": {"CFC(O)CHC(CF)O* + F*": 14, "CC(O)CHC(CF2)O* + F*": 9, "cyclo[C(O)CF2CFC(O)CH]*": 5, "CC(O)CHC(CF)O* + 2 F*": 4, "others": 11}, "formation_energy_eV": {"reaction": "2 H2O(g) + 5 CH4(g) + 3 HF(g) → CF2C(O)CHC(CF)O* + 13 H2(g)", "rev-vdW-DF2": 7.25, "r²SCAN+rVV10": 8.15, "optB88-vdW": 6.67, "RPBE": 10.06, "range": "3.39 eV, 42% of their mean size (1.48 eV without RPBE)", "signs": "agree"}, "in_rev-vdW-DF2": {"bonded": "O to 1 Al (×2); C to 1 Al (×2); F to 1 Al (×2)", "bonds_to_the_slab_Å": {"O1–Al(s)": [1.81], "C3–Al(s)": [2.05], "F4–Al(s)": [1.97], "O8–Al(s)": [1.83], "C9–Al(s)": [2.11], "F10–Al(s)": [2.0]}, "own_bonds_Å": {"O1–C2": 1.35, "C2–C3": 1.38, "C3–F4": 1.55, "C2–C5": 1.47, "C5–C7": 1.4, "C7–O8": 1.32, "C7–C9": 1.55, "C9–F10": 1.55, "C9–F11": 1.36}, "bader_charge_e": -3.4, "bader_charges_e": {"O1": -1.31, "C2": 0.61, "C3": -0.35, "F4": -0.72, "C5": -0.11, "C7": 0.66, "O8": -1.31, "C9": 0.42, "F10": -0.7, "F11": -0.63}, "work_function_eV": {"clean": 4.1, "with_it": 4.69}, "largest_move_of_a_slab_atom_Å": 0.48, "poses_and_their_eV_above_it_on_the_structures_mesh": [["O to 1 Al (×2); C to 1 Al (×2); F to 1 Al (×2)", 0.0], ["O to 1 Al (×2); C to 1 Al and 1 Cu; C to 1 Al", 0.12], ["O to 1 Al and 1 Cu; C to 1 Al (×2); O to 2 Al", 0.13], ["O to 1 Al; C to 1 Al (×2); O to 2 Al", 0.16]], "structure_Å": "O1 0.00 0.00 1.80; C2 -0.52 1.23 2.01; C3 0.34 2.28 1.75; F4 -0.49 3.58 1.73; C5 -1.97 1.41 2.16; H6 -2.26 2.43 2.43; C7 -3.07 0.55 2.03; O8 -3.09 -0.76 1.86; C9 -4.41 1.32 1.94; F10 -5.50 0.22 1.80; F11 -4.74 1.89 3.13; Al(s) -0.15 -0.44 0.06; Al(s) 1.86 2.47 0.38; Al(s) -1.41 3.53 -0.01; Al(s) -2.89 -1.30 0.12; Al(s) -4.37 2.47 0.18; Al(s) -6.43 -0.30 0.11"}, "run_times": ["a search for a fragment's poses with the learned potential PET-MAD (149 atoms): 1,451 s on 16 vCPUs (AMD EPYC).", "relaxations with a learned potential, and not DFT (149 atoms): 22 s on one shared H100.", "rev-vdW-DF2 relaxation of a slab, 5 runs (138 to 149 atoms): 83 to 346 s each on 16 vCPUs (AMD EPYC, Intel Xeon).", "rev-vdW-DF2 single point on a slab, with a search for lower electronic states, 3 runs (138 to 149 atoms): 97 to 2,370 s each on 16 vCPUs (AMD EPYC, Intel Xeon).", "r²SCAN+rVV10 single point on a slab, with a search for lower electronic states, 2 runs (138 to 149 atoms): 358 to 512 s each on 16 vCPUs (AMD EPYC, Intel Xeon).", "optB88-vdW single point on a slab, with a search for lower electronic states, 2 runs (138 to 149 atoms): 165 to 204 s each on 16 vCPUs (Intel Xeon).", "RPBE single point on a slab, with a search for lower electronic states, 2 runs (138 to 149 atoms): 74 to 90 s each on 16 vCPUs (AMD EPYC).", "rev-vdW-DF2 force constants of an adsorbate by finite differences in the DFT code, 2 runs (149 atoms): 932 to 1,780 s each on 16 vCPUs (AMD EPYC, Intel Xeon)."]}